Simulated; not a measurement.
{"formula": "ScNiRh2", "space_group": "P4/mmm", "property": "Bader charges", "method": {"name": "r²SCAN, with Bader's analysis of the density", "program": "our DFT code", "known_error": "In our tests on over 100 crystals, our DFT code's and VASP's mean charges of an element differed by 0.01 e in the median, and by about 0.3 e at most, in perchlorates, where our DFT code's match a calculation with all the electrons."}, "notes": ["A Bader charge is not an oxidation state: in a salt it's usually smaller, and in an alloy it also counts how the atoms share the space.", "Our own script averages the atoms' charges, and gives any maximum of the density on a bond between two like atoms of a non-metal or metalloid to those atoms.", "Electrons between the atoms, as in an electride, count as an atom's unless the density has a maximum there."], "caution": "The crystal's structure or ground state is in some doubt; see the notes after the results.", "structure": {"cell": {"a": 3.916, "c": 3.662}, "sites": [["Sc", "1a", 0, 0, 0], ["Ni", "1c", 0.5, 0.5, 0], ["Rh", "2e", 0, 0.5, 0.5]], "relaxed_in": "r²SCAN", "starting_structure": "a calculated one from the Alexandria database"}, "values": {"mean_charges_e": {"Sc": 1.58, "Ni": -0.17, "Rh": -0.7}, "mean_basin_volumes_Å3": {"Sc": 9.2, "Ni": 12.6, "Rh": 17.2}}, "ground_state": {"method": "r²SCAN", "program": "our DFT code", "energy_above_hull_meV_per_atom": 38, "magnetic_order": "antiferromagnetic", "kind_of_order_is_decided_in_this_method": false}, "notes_on_the_results": {"notes": ["The remaining notes are on the crystal's structure and ground state.", "The magnetic order is undecided, since the lowest states are too close to rank with confidence. DFT often gives a metal weak moments that the real one lacks, so this one's may not be real."]}, "run_times": {"this_property": ["Our DFT code, r²SCAN single point with Bader charges (8 atoms, 1,960 k-points, spin-polarised): 29 s on 16 vCPUs (AMD EPYC)."]}}